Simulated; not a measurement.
{"formula": "MnNi5Si", "space_group": "P4/mmm", "property": "Bader charges", "method": {"name": "r²SCAN, with Bader's analysis of the density", "program": "our DFT code", "known_error": "In our tests on over 100 crystals, our DFT code's and VASP's mean charges of an element differed by 0.01 e in the median, and by about 0.3 e at most, in perchlorates, where our DFT code's match a calculation with all the electrons."}, "notes": ["Sites are numbered by element in the order of the structure's list, and are given only where an element's atoms differ by 0.05 e or more.", "A Bader charge is not an oxidation state: in a salt it's usually smaller, and in an alloy it also counts how the atoms share the space.", "Our own script averages the atoms' charges, and gives any maximum of the density on a bond between two like atoms of a non-metal or metalloid to those atoms.", "Electrons between the atoms, as in an electride, count as an atom's unless the density has a maximum there.", "The remaining notes are on the crystal's structure and ground state.", "r²SCAN can give a metal moments that are too large, or that the real one lacks, and can choose the wrong order."], "structure": {"cell": {"a": 3.584, "c": 6.297}, "sites": [["Mn", "1a", 0, 0, 0], ["Ni", "1c", 0.5, 0.5, 0], ["Ni", "4i", 0, 0.5, 0.2824], ["Si", "1d", 0.5, 0.5, 0.5]], "relaxed_in": "r²SCAN", "starting_structure": "a calculated one from the Alexandria database"}, "values": {"mean_charges_e": {"Mn": 0.7, "Ni": -0.27, "Si": 0.67}, "charges_of_unlike_sites_e": {"Ni1": -0.19, "Ni2": -0.3}, "mean_basin_volumes_Å3": {"Mn": 10.3, "Ni": 12.1, "Si": 10.3}}, "ground_state": {"method": "r²SCAN", "program": "our DFT code", "energy_above_hull_meV_per_atom": 119, "magnetic_order": "ferromagnetic"}, "run_times": {"this_property": ["Our DFT code, r²SCAN single point with Bader charges (7 atoms, 1,152 k-points, spin-polarised): 2.0 min on 4 vCPUs (Intel Xeon)."]}}